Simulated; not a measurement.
{"formula": "AgCrSnSe4", "space_group": "Imma", "property": "band gap and magnetic moments under pressure", "method": {"name": "r²SCAN, from cells of slightly less and more volume with the shape and atoms relaxed, at 0 K", "program": "dft", "known_error": "In our tests of r²SCAN on nine mostly stiff crystals without moments, the gap's dE/d ln V was on average 1.0 eV from the measured one and its dE/dP 7 meV per GPa, though a soft crystal's error per GPa can be many times that, and those tests say nothing of a magnet's slopes."}, "notes": ["The slopes leave out spin–orbit coupling, which can change them.", "The remaining notes are on the crystal's structure and ground state.", "r²SCAN can choose the wrong magnetic order, or give one to a crystal that really has none."], "caution": "Some of these results are doubtful; see the notes after them.", "structure": {"cell": {"a": 7.699, "b": 7.929, "c": 10.952}, "sites": [["Ag", "4e", 0, 0.25, 0.641], ["Cr", "4c", 0.25, 0.25, 0.25], ["Sn", "4a", 0, 0, 0], ["Se", "8h", 0, 0.0345, 0.2451], ["Se", "8i", 0.2421, 0.25, 0.0158]], "relaxed_in": "r²SCAN", "starting_structure": "a calculated one from the Materials Project"}, "values": {"gap_slope_with_pressure_meV_per_GPa": 12.5, "gap_slope_with_log_volume_eV": -0.81, "least_direct_gap_slope_with_log_volume_eV": -0.81, "log_moment_slope_with_log_volume": 0.55, "hydrostatic_bulk_modulus_GPa": 64.8}, "ground_state": {"method": "r²SCAN", "program": "dft", "energy_above_hull_meV_per_atom": 0, "band_gap_eV": 0.36, "band_gap_with_spin_orbit_eV": 0.28, "magnetic_order": "antiferromagnetic"}, "notes_on_the_results": {"notes": ["With 1% less and more volume (steps of 0.01 in ln V), and the shape and atoms relaxed, in the same magnetic order, the pressure changes by +0.66 and −0.63 GPa, which is a bulk modulus of 64.8 GPa. Each 1% of volume changes a by 0.40%, b by 0.27% and c by 0.33%.", "The r²SCAN gap changes by +8 meV when squeezed and by −9 meV when stretched, so dE/d ln V is −0.81 eV and dE/dP is 12.5 meV per GPa.", "The gap stays direct, so the least direct gap has nearly the same slope.", "The integral of the spin density's size, which is 0.53 μB per atom, changes by −0.55% when squeezed and by +0.56% when stretched, so d ln m/d ln V is 0.55.", "A slope of under 1 eV in the volume is within the method's error, so even its sign is unsure.", "The remaining notes are on the crystal's structure and ground state.", "The ground state's band edges weren't searched for again with spin–orbit coupling, so its gap with that may be too wide.", "Without a U, the gap in r²SCAN of a compound with moments on an open d shell can be several times too narrow."]}, "run_times": {"this_property": ["r²SCAN relaxation in a fixed cell, 6 runs (28 atoms, 72 k-points, spin-polarised): from 42 s (2 steps) to 92 s (4 steps) on 16 vCPUs (AMD EPYC), summing to 6.8 min.", "r²SCAN single point with band energies, 3 runs (28 atoms, 72 k-points, bands at 42 k-points, spin-polarised): 53 to 79 s each on 16 vCPUs (AMD EPYC), summing to 3.1 min.", "Together these used 2.6 vCPU-hours."]}}